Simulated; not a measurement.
{"formula": "CuI", "space_group": "F-43m", "property": "the elastic constants, and the bulk, shear and Young's moduli", "method": {"name": "small strains, starting from the crystal as relaxed in vdW-DF3-opt2", "program": "VASP 6.6.1", "run_in": "vdW-DF3-opt2", "as_run": ["VASP strained the relaxed crystal, in vdW-DF3-opt2."], "in_general": "The cell is strained slightly along each independent direction, its atoms are relaxed, and the elastic constants are read from the stresses, in the ground state's own method and magnetic order. The moduli are Hill's means for a dense polycrystal at 0 K. They say how a perfect crystal gives at first, and nothing of when it yields or breaks. Our DFT code, VASP or ABINIT gives the forces and stresses, and our own scripts fit the constants to them. Outside our DFT code they also relax the atoms, and they correct VASP's stress for its cutoff."}, "notes": ["VASP strained the relaxed crystal, in vdW-DF3-opt2."], "structure": {"cell": {"a": 6.019}, "sites": [["Cu", "4a", 0, 0, 0], ["I", "4c", 0.25, 0.25, 0.25]], "relaxed_in": "vdW-DF3-opt2", "starting_structure": "a measured one from the Crystallography Open Database"}, "values": {"bulk_modulus_in_GPa": 44, "shear_modulus_in_GPa": 14, "Young's_modulus_in_GPa": 39}, "notes_on_the_results": {"notes": ["Elastic constants in GPa (atoms relaxed under strains of about 1%): C₁₁ = 54.6, C₁₂ = 38.5, C₄₄ = 20.9.", "A polycrystal, by Hill's mean: bulk modulus 43.9 GPa, shear modulus 14.2 GPa, Young's modulus 38.5 GPa, Poisson's ratio 0.35."]}, "run_times": {"this_calculation": ["The learned potential PET-OMat, finite-difference Hessian to precondition DFT's relaxation, 2 runs (2 atoms): 8 s each on 4 vCPUs (AMD EPYC).", "VASP, vdW-DF3-opt2 relaxation in a fixed cell for the elastic constants, 2 runs (2 atoms, 7×7×7 k-mesh, 2 steps): 34 s each on 16 vCPUs (AMD EPYC).", "Together these used 19 vCPU-minutes."]}}